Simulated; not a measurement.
{"formula": "YbFeTeO6", "space_group": "P-31c", "property": "magnetic ground state among collinear orders", "method": {"name": "r²SCAN+U (U = 2.5 eV on Fe)", "program": "dft", "known_error": "On oxides and halides with a U in our tests, it told rightly whether a magnet has a net moment or is an antiferromagnet in 158 of 184, missed measured ordered moments by 0.3 μB on average, and gave an order to 10 of 11 that really have none."}, "notes": ["The moments are spins alone, and a site's is that within a sphere whose radius is about 0.4 of its atom's shortest bond.", "The values with spin–orbit coupling rest on a further run, with no atom moved and the spins started along c. All the others leave it out.", "r²SCAN binds trivalent Yb too weakly, by about 0.6 eV for each Yb atom beyond its usual error, and divalent YbCl₂ by 0.4, in our tests against measurement. It also puts Yb's filled 4f levels too high, which narrows the gap of a compound of divalent Yb or closes it.", "Beside the open 4f shell of trivalent Ce, Eu or Yb, the gap in r²SCAN+U usually opens at the 4f levels, and was 4 to 8 times too narrow in our tests on five oxides."], "caution": "Some of these results are doubtful; see the notes after them.", "values": {"magnetic_order": "ferrimagnetic", "kind_of_order_is_decided_in_this_method": true, "net_moment_μB_per_formula_unit": 4.0, "magnetisation_T": 0.43, "site_moments_μB": {"Yb": -0.91, "Fe": 4.01, "O": 0.09}, "with_spin_orbit": {"sizes_of_spin_moments_μB": {"Yb": 0.83, "Fe": 4.01}, "net_spin_moment_μB_per_formula_unit": 4.09}, "without_it_on_the_same_k_points": {"sizes_of_spin_moments_μB": {"Yb": 0.91, "Fe": 4.01}, "net_spin_moment_μB_per_formula_unit": 4.0}, "list_of_orders": [{"order": "the ground state's order (spins opposed in none of the Fe–Fe pairs at 5.16 Å, none at 5.61 Å, none of the Yb–Yb pairs at 4.76 Å and all of the Fe–Yb pairs at 3.81 Å)", "energy_meV_per_magnetic_atom": 0}, {"order": "spins opposed in 2/3 of the Fe–Fe pairs at 5.16 Å, 2/3 at 5.61 Å, none of the Yb–Yb pairs at 4.76 Å and 1/3 of the Fe–Yb pairs at 3.81 Å", "energy_meV_per_magnetic_atom": 2.3}, {"order": "spins opposed in 2/3 of the Fe–Fe pairs at 5.16 Å, 1/3 at 5.61 Å, all of the Yb–Yb pairs at 4.76 Å and half of the Fe–Yb pairs at 3.81 Å", "energy_meV_per_magnetic_atom": 5.1}]}, "structure": {"cell": {"a": 5.156, "c": 9.512}, "sites": [["Yb", "2b", 0, 0, 0], ["Fe", "2c", "1/3", "2/3", 0.25], ["Te", "2d", "2/3", "1/3", 0.25], ["O", "12i", 0.0141, 0.3656, 0.6375]], "relaxed_in": "r²SCAN+U (U = 2.5 eV on Fe)", "starting_structure": "a guess, made by putting other elements into another crystal's structure, and relaxing or resizing it with learned potentials"}, "ground_state": {"method": "r²SCAN+U", "program": "dft", "energy_above_hull_meV_per_atom": 2}, "notes_on_the_results": {"notes": ["By their coarse meshes of k-points, the list's energies can be several meV off.", "Spins are opposed in all of the Fe–Yb pairs at 3.81 Å and in none of the Yb–Yb pairs at 4.76 Å.", "This is the lowest state found from nine collinear starts. The list's distances and energies, per Yb or Fe atom, are from rougher runs with fewer k-points, on the structure relaxed from parallel spins. Some spins of a parallel start turned over by themselves, so there is no relaxed parallel state to compare with. The list leaves out further states, from +78 up.", "The electrons with a U may settle in several states, and this is the lowest that a search found in this cell."]}}